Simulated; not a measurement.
{"formula": "Ni2AuIn", "space_group": "Fm-3m", "property": "Bader charges", "method": {"name": "r²SCAN, with Bader's analysis of the density", "program": "our DFT code", "known_error": "In our tests on over 100 crystals, our DFT code's and VASP's mean charges of an element differed by 0.01 e in the median, and by about 0.3 e at most, in perchlorates, where our DFT code's match a calculation with all the electrons."}, "notes": ["A Bader charge is not an oxidation state: in a salt it's usually smaller, and in an alloy it also counts how the atoms share the space.", "Our own script averages the atoms' charges, and gives any maximum of the density on a bond between two like atoms of a non-metal or metalloid to those atoms.", "Electrons between the atoms, as in an electride, count as an atom's unless the density has a maximum there.", "The values leave out spin–orbit coupling."], "values": {"mean_charges_e": {"Ni": 0.02, "Au": -0.66, "In": 0.62}, "mean_basin_volumes_Å3": {"Ni": 11.9, "Au": 18.7, "In": 14.9}}, "structure": {"cell": {"a": 6.122}, "sites": [["Ni", "8c", 0.25, 0.25, 0.25], ["Au", "4a", 0, 0, 0], ["In", "4b", 0.5, 0.5, 0.5]], "relaxed_in": "r²SCAN", "starting_structure": "a calculated one from the Alexandria database"}, "ground_state": {"method": "r²SCAN", "program": "our DFT code", "energy_above_hull_meV_per_atom": 64, "magnetic_order": "none"}, "run_times": {"this_property": ["Our DFT code, r²SCAN single point with Bader charges (4 atoms, 15×15×15 k-mesh): 9 s on 4 vCPUs (AMD EPYC)."]}}